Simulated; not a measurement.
{"formula": "TlCu7S4", "space_group": "P4/n", "property": "spin–orbit splittings at the band edges", "method": {"name": "r²SCAN with spin–orbit coupling", "program": "dft", "known_error": "In our tests on 11 semiconductors with no atom heavier than tellurium, r²SCAN's split-off energies were typically 5% under the measured ones (in Carrier and Wei, arXiv:cond-mat/0403409), while its gaps are usually too narrow, and its spin splittings have had only one test against measurement (Sakano et al., arXiv:1205.3005)."}, "notes": ["The bands, and so the gap, were made self-consistent with spin–orbit coupling, with no atom moved.", "The crystal has an inversion, which with time reversal keeps every level twofold, so no band's spins are split.", "The remaining notes are on the crystal's structure and ground state.", "r²SCAN puts Cu's and Ag's filled d levels too high, so such a compound's gap is typically 0.6 to 1.1 eV too narrow, and can close."], "values": {"r²SCAN_gap_without_the_coupling_eV": 0.85, "r²SCAN_gap_with_the_coupling_eV": 0.85, "valence_top_at": "Γ", "conduction_bottom_at": "Z", "valence_spin_splitting_meV": 0, "valence_spin_splitting_coefficient_α_eV_Å": 0, "conduction_spin_splitting_meV": 0, "conduction_spin_splitting_coefficient_α_eV_Å": 0}, "structure": {"origin_choice": 2, "cell": {"a": 10.184, "c": 7.612}, "sites": [["Tl", "2c", 0.25, 0.25, 0.1017], ["Tl", "2c", 0.25, 0.25, 0.6064], ["Cu", "4d", 0, 0, 0], ["Cu", "8g", 0.0165, 0.5603, 0.6573], ["Cu", "8g", 0.1036, 0.7163, 0.3999], ["Cu", "8g", 0.1119, 0.7258, 0.8968], ["S", "8g", 0.0153, 0.8104, 0.6434], ["S", "8g", 0.0125, 0.8142, 0.1436]], "relaxed_in": "r²SCAN", "starting_structure": "a calculated one from the Materials Project"}, "ground_state": {"method": "r²SCAN", "program": "dft", "energy_above_hull_meV_per_atom": 26, "magnetic_order": "none"}, "notes_on_the_results": {"notes": ["Without the coupling, neither edge is a threefold level that lies clear of the other bands, so no split-off energy is given."]}, "run_times": {"this_property": ["r²SCAN+SOC single point with band energies (48 atoms, 3×3×3 k-mesh, with a search for the band edges over many further k-points): 48 s on 16 vCPUs (AMD EPYC)."]}}